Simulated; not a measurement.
{"formula": "CuAu3", "space_group": "Pm-3m", "property": "vacancy", "of": {"defect": "Au vacancy", "ends_as": "Cu on Au's site, 4.9 Å from a vacancy of Cu", "charge": 0}, "method": {"name": "r²SCAN supercell, relaxed in a fixed cell", "program": "dft", "known_error": "In 25 pure metals the vacancy's energy was 0.3 eV from the measured one on average and up to 1.1 eV off; no alloy or metallic compound was checked, and of magnetic compounds only two oxides, whose O vacancies were 0.3 and 0.9 eV too high."}, "notes": ["It is in a supercell of 48 atoms that repeats every 9.8 Å.", "The values leave out spin–orbit coupling.", "The remaining notes are on the crystal's structure and ground state.", "A real form can lie above another if it is made at high pressure or temperature. DFT can also misrank two forms, as r²SCAN puts rutile above anatase, and hcp Co above bcc."], "caution": "Some of these results are doubtful; see the notes after them.", "values": {"formation_energy_with_its_atom_put_in_its_element_eV": 0.32, "the_same_with_no_atom_moved_eV": 0.88, "element_as": "fcc Au (space group Fm-3m)", "change_of_net_moment_muB": 0.0}, "structure": {"cell": {"a": 4.01}, "sites": [["Cu", "1a", 0, 0, 0], ["Au", "3c", 0, 0.5, 0.5]], "relaxed_in": "r²SCAN", "starting_structure": "a measured one from the Crystallography Open Database"}, "ground_state": {"method": "r²SCAN", "program": "dft", "energy_above_hull_meV_per_atom": 13, "magnetic_order": "none"}, "notes_on_the_results": {"notes": ["Relaxing moves the nearest atoms: 4 Cu by 0.01 Å outwards; 8 Au by 0.09 Å inwards. One Cu atom moves into the empty site and leaves its own, so the defect is an antisite, 4.9 Å from a vacancy of Cu. The distances that shorten by 0.4 Å or more, to under 3.6 Å, are 2 Au–Cu from 6.34 to 2.75 Å, 2 Au–Cu from 4.91 to 2.75 Å, 2 Au–Cu from 7.50 to 2.75 Å, 1 Cu–Cu from 4.01 to 2.83 Å, 2 Cu–Cu from 5.67 to 2.84 Å and 1 Cu–Cu from 6.95 to 2.86 Å.", "A learned potential (PET-OMat) gave DFT its first guess, and found no other low minimum by pushing the atoms around this vacancy. The potential also relaxed nearby atoms of other elements into the empty site. Only its lowest result was a further starting structure for DFT, with one Cu moved in from 4.9 Å away, though the nearest Cu lies at 2.8 Å. That led to the lowest form. A form with the site still empty could persist behind a barrier, which wasn't calculated. Such a search can miss a still lower form. Also relaxed: the same site from its first guess, 0.34 eV higher (its largest move is Au's 0.15 Å).", "The crystal lies above a mixture that has elemental Au, so Au's chemical potential in it may be above the element's, which would raise the energy by as much.", "The remaining notes are on the crystal's structure and ground state.", "Another structure of this formula, one from Alexandria in space group P4/mmm, lies 10 meV per atom below the crystal."]}, "run_times": {"this_property": ["The learned potential PET-OMat, relaxations of a supercell with a vacancy (47 atoms, 1 defect position): 21 s on 16 vCPUs (AMD EPYC).", "r²SCAN relaxation in a fixed cell, 3 runs (3×3×3 k-mesh, 4 steps): from 55 s to 3.2 min (both of those: 47 atoms) on 16 vCPUs (Intel Xeon), summing to 5.5 min.", "r²SCAN single point, 5 runs (47 atoms): from 35 s (3×3×3 k-mesh) to 8.1 min (192 k-points) on 16 vCPUs, summing to 14 min.", "r²SCAN single point, 4 runs: from 5 s (4 atoms, 324 k-points) to 18 min (47 atoms, 3×3×3 k-mesh, spin-polarised) on 4 vCPUs, summing to 28 min.", "Together these used 7.2 vCPU-hours.", "Its runs, timed or not, include those on the perfect crystal, but not any shared ones behind its element's energy.", "Besides those, the learned potential PET-OMat, relaxations with an atom of another element moved into the empty site: 4 min on 16 vCPUs (AMD EPYC), for 64 vacancies at once."]}}